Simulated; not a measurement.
{"formula": "GeSb2Se4", "space_group": "R-3m", "property": "Seebeck coefficient against doping and temperature", "of": {"carriers": "electrons"}, "method": {"name": "Boltzmann equation at a constant relaxation time, on r²SCAN's bands with spin–orbit coupling and without rVV10", "program": "The DFT code and BoltzTraP2 26.3.1", "known_error": "In our tests on 18 doped crystals with gaps under 1 eV in r²SCAN, it missed 76 measured coefficients by 24 μV/K in the median, and nine in ten by under 100. Our checks add no k-points between the lines that a note describes, so a value can occasionally be off by several times what they show, above all where many bands cross near an edge, as in a supercell."}, "notes": ["Each mass is that of one parabolic band with as many electrons and the same conductivity or Seebeck coefficient. Those are of the electrons alone, and count the undoped crystal's own among them.", "The values without an axis are for grains of all orientations side by side.", "While one sign of carrier conducts, the coefficient depends on how the relaxation time changes with energy, and not on its length. The second set of values has scattering in proportion to the density of states, which in doped crystals missed measurements by more, nearly always falling short, and sometimes had the wrong sign.", "Doping only moves the Fermi level in the static crystal's bands, which is crude at 10²¹ per cm³. Phonon drag and polarons are left out, and whether the crystal can be so doped or so heated isn't calculated."], "caution": "Some of these results are doubtful; see the notes after them.", "structure": {"cell": {"a": 4.009, "c": 38.682}, "sites": [["Ge", "3a", 0, 0, 0], ["Sb", "6c", 0, 0, 0.4236], ["Se", "6c", 0, 0, 0.1302], ["Se", "6c", 0, 0, 0.2923]], "relaxed_in": "r²SCAN+rVV10", "starting_structure": "a calculated one from the Open Quantum Materials Database"}, "values": {"net_doping_per_cm3": [1e+18, 1e+19, 1e+20, 1e+21], "seebeck_coefficient_microvolt_per_K": {"300 K": [-278, -130, -61, null], "600 K": [-101, -229, -126, null], "900 K": [12, -140, -196, -119]}, "seebeck_coefficient_with_scattering_by_density_of_states_microvolt_per_K": {"300 K": [-199, -50, -20, null], "600 K": [-95, -117, -31, null], "900 K": [-48, -92, -56, -13]}, "seebeck_coefficient_by_axis_microvolt_per_K": {"a": {"300 K": [-282, -133, -61, null], "600 K": [-129, -232, -121, null], "900 K": [-24, -160, -186, -115]}, "c": {"300 K": [-249, -96, -65, null], "600 K": [94, -192, -193, null], "900 K": [203, 4, -280, -137]}}, "conductivity_over_relaxation_time_1e18_per_ohm_m_s": {"300 K": [0.15, 1.3, 8.1, null], "600 K": [0.3, 1.1, 7.7, null], "900 K": [1.3, 1.5, 7.3, 60]}, "conductivity_over_relaxation_time_by_axis_1e18_per_ohm_m_s": {"a": {"300 K": [0.2, 1.7, 11, null], "600 K": [0.39, 1.5, 11, null], "900 K": [1.6, 2.0, 9.8, 72]}, "c": {"300 K": [0.054, 0.37, 1.3, null], "600 K": [0.11, 0.27, 1.6, null], "900 K": [0.6, 0.55, 2.2, 35]}}, "undoped_seebeck_coefficient_microvolt_per_K": {"300 K": -25, "600 K": 23, "900 K": 33}, "undoped_seebeck_coefficient_with_scattering_by_density_of_states_microvolt_per_K": {"300 K": -37, "600 K": -30, "900 K": -41}, "undoped_seebeck_coefficient_by_axis_microvolt_per_K": {"a": {"300 K": -53, "600 K": -10, "900 K": -4}, "c": {"300 K": 120, "600 K": 218, "900 K": 223}}, "undoped_conductivity_over_relaxation_time_1e18_per_ohm_m_s": {"300 K": 0.013, "600 K": 0.28, "900 K": 1.3}, "undoped_conductivity_over_relaxation_time_by_axis_1e18_per_ohm_m_s": {"a": {"300 K": 0.016, "600 K": 0.36, "900 K": 1.6}, "c": {"300 K": 0.006, "600 K": 0.12, "900 K": 0.62}}, "undoped_carriers_of_each_sign_per_cm3": {"300 K": 4.2e+16, "600 K": 1.3e+18, "900 K": 7.6e+18}, "fermi_level_above_the_conduction_band_bottom_eV": {"300 K": [-0.01, 0.07, 0.23, null], "600 K": [-0.07, 0.03, 0.21, null], "900 K": [-0.07, -0.03, 0.16, 0.48]}, "conductivity_mass_in_electron_masses": {"300 K": [0.18, 0.22, 0.35, null], "600 K": [0.25, 0.27, 0.37, null], "900 K": [0.33, 0.33, 0.39, 0.47]}, "seebeck_mass_in_electron_masses": {"300 K": [0.19, 0.23, 0.45, null], "600 K": [0.29, 0.32, 0.52, null], "900 K": [0.47, 0.49, 0.69, 1.5]}, "highest_power_factor_over_relaxation_time_1e10_W_per_m_K2_s": {"300 K": 16, "600 K": 50, "900 K": 84}, "doping_at_that_power_factor_per_cm3": {"300 K": 9e+20, "600 K": 1e+21, "900 K": 1e+21}, "seebeck_coefficient_at_that_power_factor_microvolt_per_K": {"300 K": -52, "600 K": -90, "900 K": -119}, "with_a_coefficient_of_at_least_100_microvolt_per_K": {"highest_power_factor_over_relaxation_time_1e10_W_per_m_K2_s": {"300 K": 2.4, "600 K": 46}, "doping_at_that_power_factor_per_cm3": {"300 K": 2e+19, "600 K": 7e+20}, "seebeck_coefficient_at_that_power_factor_microvolt_per_K": {"300 K": -100, "600 K": -101}}, "gap_of_these_bands_eV": 0.2}, "ground_state": {"method": "r²SCAN+rVV10", "program": "dft", "energy_above_hull_meV_per_atom": 30, "magnetic_order": "none"}, "notes_on_the_results": {"notes": ["The undoped crystal's own electrons and holes change the coefficient by 10 μV/K or more up to 10¹⁹ per cm³ at 600 K and up to 10¹⁹ at 900 K, and the second set's often at heavier doping and lower temperature too. Those values, of which some even have their sign reversed, hang on the gap, and on giving electrons and holes the same relaxation time. r²SCAN usually makes a gap too narrow. HSE06 gives these bands a gap of 0.30 eV.", "The bands have a gap of 0.20 eV, against a gap of 0.29 eV without spin–orbit coupling.", "The sums count the calculated bands' states within 1.2 eV of the band edges, with BoltzTraP2's limit on the Fermi function's argument (fd._FD_XMAX) set to 60. For the second set, our script finds the mean squared velocity at each energy in bins of 0.005 meV, on up to eight randomly shifted k-meshes.", "BoltzTraP2 interpolated the bands from 2,057 k-points that symmetry leaves distinct, and misses further points near the edges by about 1 meV. The crystal's lattice planes lie up to 12.9 Å apart, so each k-point near a band edge was put on a line of 16 across the zone, at right angles to those planes. As a check, the sums were repeated with lines of half as many, and with a Fourier series that is smoother from one line to the next, and on a coarser mesh of the interpolated bands, each time with other random shifts. That changes the given tables of Seebeck coefficients and conductivities by 1% or less, with a coefficient's size taken as at least 86 μV/K and at most 500.", "The undoped values hang on the gap, and the coefficient above all on the assumption that electrons and holes have the same relaxation time. At 600 and 900 K the two sets disagree even in its sign, so the bands alone don't settle it. At 300 K they hold only for a perfect crystal, since a real one's defects can outnumber so few carriers.", "A null Seebeck coefficient at one doping is where the Fermi level would lie over 0.5 eV beyond the gap, which wasn't calculated.", "The highest power factor is sought among the dopings of 10¹⁷ to 10²¹ per cm³ that give the coefficient the carriers' own sign, and leave the Fermi level within 0.5 eV of the gap. At 300, 600 and 900 K it is still rising at one of those limits. At 300 and 600 K its coefficient is under 100 μV/K in size, so the carriers' own conduction of heat would leave a poor thermoelectric.", "The remaining notes are on the crystal's structure and ground state.", "In r²SCAN+rVV10, a gap as narrow as this crystal's is often half the real one, or less."]}, "run_times": {"this_property": ["r²SCAN single point, 2 runs (7 atoms): 5 s (64 k-points) and 7 s (256 k-points) on 4 vCPUs (AMD EPYC).", "r²SCAN single point with band energies, 3 runs (7 atoms, 128 k-points): from 5 s (bands at 3 k-points) to 12 s (bands at 89 k-points) on 4 vCPUs, summing to 23 s.", "r²SCAN+SOC single point with band energies, 4 runs (7 atoms, 98 k-points): from 8 s (bands at 21 k-points) to 23 s (bands at 128 k-points) on 16 vCPUs (AMD EPYC), summing to 60 s.", "r²SCAN+SOC single point with band energies, 8 runs (7 atoms, 98 k-points): from 1.7 min to 8.7 min (both of those: bands at 226 k-points) on 4 vCPUs (Intel Xeon), summing to 40 min.", "BoltzTraP2, band interpolation and Boltzmann transport, 4 runs (7 atoms, 7 bands): from 32 s (1,041 irreducible k-points) to 67 s (2,057 irreducible k-points) on 4 vCPUs (Intel Xeon), summing to 3.3 min.", "Together these used 3.2 vCPU-hours."]}}